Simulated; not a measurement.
{"formula": "C13H16O3", "space_group": "P2_1", "property": "relaxed structure and formation energy", "method": {"name": "r²SCAN+rVV10", "program": "dft", "known_error": "On molecular and organic crystals with hydrogen in our tests, none with a Hubbard U, it put 14 formation energies 0.1 eV per atom below their measured enthalpies, and made volumes 5% too small, on average. Its competing phases and elements may have used any of our builds. Put on one zero, their energies agreed within 0.13 meV per atom in nine of ten, but about one magnetic run in fifty ended in another state."}, "notes": ["The hull is built from a list of measured and predicted phases of these elements, in the same method. Most of those were relaxed by a learned potential and then loosely by DFT, which in a few left the potential's cell as it was.", "The formation energy leaves out zero-point energy, which matters with so much hydrogen.", "The cohesive energy is relative to free atoms, and not to free molecules.", "An organic compound can lie far above the hull and still keep, since its bonds change only over high barriers.", "The groups are judged by their atoms' distances, and leave out bonds to metals.", "A label such as C1 counts that element's sites, in the structure's order.", "The formation energy is relative to graphite, H₂ molecules and O₂ molecules.", "Our list of phases has no other structure of this formula, so none was compared.", "In a crystal of molecules, the gap in r²SCAN+rVV10 was typically 35 to 45% narrower than by G₀W₀ in our tests."], "values": {"formation_energy_eV_per_atom": -0.229, "energy_above_hull_meV_per_atom": 172, "cohesive_energy_eV_per_atom": 4.8, "band_gap_eV": 3.66, "gap_is_direct": true, "least_direct_gap_eV": 3.66, "density_g_per_cm3": 1.37, "volume_Å3_per_atom": 8.37, "magnetic_order": "none", "covalent_groups_of_non_metals_per_formula_unit": {"C13H16O3": 1}, "dimensions_of_bonding": 0, "is_polar": true, "nearest_neighbours_Å": {"C–H": 1.08, "C–O": 1.2, "C–C": 1.33}, "neighbours": {"C1, C5, C10 and C11": "1 H at 1.09 to 1.10 Å and 3 C at 1.51 to 1.56 Å", "C2": "1 H at 1.09 Å, 1 O at 1.46 Å and 2 C at 1.53 and 1.54 Å", "C3": "1 O at 1.21 Å and 2 C at 1.52 and 1.53 Å", "C4 and C8": "1 H at 1.08 Å and 2 C (1 at 1.33 and 1 at 1.50 to 1.51 Å) (C–C–C 114 to 117°)", "C6": "2 O at 1.20 and 1.36 Å (121° apart) and 1 C at 1.51 Å", "C7, C12 and C13": "3 H at 1.09 to 1.10 Å and 1 C at 1.52 Å", "C9": "4 C at 1.50 to 1.56 Å", "H1, H2, H3, H4, H5, H6, H7, H8, H9, H10, H11, H12, H13, H14, H15 and H16": "1 C at 1.08 to 1.10 Å", "O1": "2 C at 1.36 and 1.46 Å (108° apart)", "O2 and O3": "1 C at 1.20 to 1.21 Å"}, "lowest_mixture_of_other_formulas": [{"formula": "CH4", "space_group": "I-43m", "share_of_atoms": 0.391, "formation_energy_eV_per_atom": -0.258, "structure_is_from": "the Materials Project"}, {"formula": "C", "share_of_atoms": 0.328}, {"formula": "H2O", "space_group": "R-3", "share_of_atoms": 0.281, "formation_energy_eV_per_atom": -1.067, "structure_is_from": "the Materials Project"}], "energy_above_that_mixture_meV_per_atom": 172}, "structure": {"cell": {"a": 7.06, "b": 8.324, "c": 9.124, "beta": 92.27}, "sites": [["C", "2a", 0.0142, 0, 0.163], ["C", "2a", 0.0231, 0.1339, 0.4117], ["C", "2a", 0.1025, 0.5684, 0.7154], ["C", "2a", 0.1111, 0.8598, 0.2385], ["C", "2a", 0.1703, 0.1221, 0.1194], ["C", "2a", 0.1826, 0.3404, 0.3063], ["C", "2a", 0.2242, 0.9417, 0.899], ["C", "2a", 0.2226, 0.9002, 0.3542], ["C", "2a", 0.228, 0.0747, 0.3946], ["C", "2a", 0.273, 0.1847, 0.262], ["C", "2a", 0.3149, 0.0507, 0.0156], ["C", "2a", 0.3553, 0.1118, 0.5283], ["C", "2a", 0.4221, 0.1863, 0.9434], ["H", "2a", 0.0362, 0.6115, 0.4818], ["H", "2a", 0.0787, 0.4672, 0.9304], ["H", "2a", 0.0911, 0.7373, 0.2009], ["H", "2a", 0.099, 0.2221, 0.0618], ["H", "2a", 0.1095, 0.0031, 0.8374], ["H", "2a", 0.1678, 0.8318, 0.9459], ["H", "2a", 0.3041, 0.8135, 0.4191], ["H", "2a", 0.329, 0.9052, 0.8207], ["H", "2a", 0.3118, 0.0414, 0.6219], ["H", "2a", 0.349, 0.2389, 0.5586], ["H", "2a", 0.3282, 0.2535, 0.867], ["H", "2a", 0.4162, 0.9805, 0.0832], ["H", "2a", 0.4243, 0.1993, 0.2481], ["H", "2a", 0.4795, 0.2709, 0.0246], ["H", "2a", 0.4605, 0.6395, 0.1184], ["H", "2a", 0.5021, 0.082, 0.5064], ["O", "2a", 0.0318, 0.3074, 0.3898], ["O", "2a", 0.223, 0.4766, 0.2759], ["O", "2a", 0.274, 0.5698, 0.7154]], "relaxed_in": "r²SCAN+rVV10", "before_relaxation": {"source": "a measured one from the Crystallography Open Database", "space_group": "P2_1", "cell": {"a": 7.2, "b": 8.468, "c": 9.426, "beta": 91.13}, "sites": [["C", "2a", 0.0221, 0, 0.1709], ["C", "2a", 0.0264, 0.1346, 0.4099], ["C", "2a", 0.0947, 0.5706, 0.712], ["C", "2a", 0.1181, 0.8635, 0.2423], ["C", "2a", 0.1727, 0.1218, 0.1265], ["C", "2a", 0.1854, 0.3374, 0.307], ["C", "2a", 0.2195, 0.9562, 0.9036], ["C", "2a", 0.2243, 0.9038, 0.3542], ["C", "2a", 0.2285, 0.0764, 0.3932], ["C", "2a", 0.2742, 0.1833, 0.2635], ["C", "2a", 0.3127, 0.0534, 0.0217], ["C", "2a", 0.3517, 0.1147, 0.5217], ["C", "2a", 0.4253, 0.186, 0.9555], ["H", "2a", 0.0238, 0.6087, 0.4982], ["H", "2a", 0.0544, 0.4686, 0.9096], ["H", "2a", 0.1033, 0.7595, 0.2101], ["H", "2a", 0.1092, 0.2108, 0.0809], ["H", "2a", 0.124, 0.0157, 0.8535], ["H", "2a", 0.1624, 0.8615, 0.9421], ["H", "2a", 0.2941, 0.8291, 0.4075], ["H", "2a", 0.3058, 0.9214, 0.8333], ["H", "2a", 0.3148, 0.0494, 0.5995], ["H", "2a", 0.3392, 0.2236, 0.5495], ["H", "2a", 0.347, 0.2522, 0.8953], ["H", "2a", 0.3987, 0.9823, 0.0748], ["H", "2a", 0.4092, 0.1965, 0.2456], ["H", "2a", 0.4784, 0.2525, 0.0278], ["H", "2a", 0.4782, 0.6438, 0.1019], ["H", "2a", 0.4794, 0.0938, 0.5006], ["O", "2a", 0.0359, 0.3051, 0.3889], ["O", "2a", 0.2261, 0.4699, 0.2772], ["O", "2a", 0.2627, 0.5745, 0.7127]]}}, "measured": ["Measured at 200 K: a = 7.200 Å, b = 8.468 Å, c = 9.426 Å and β = 91.13° (Yan et al., The Journal of organic chemistry, 2017; COD 4032662). The relaxed volume is 6.8% smaller. In the measured cell, the relaxed fractional coordinates put every atom but H within 0.13 Å of its measured place, and every H within 0.30 Å. A measured place of H is often rough, above all where it was found with X-rays, which hardly see H and put it too near the atom that it is bonded to."], "notes_on_the_results": {"notes": ["DFT reaches this structure both by itself and after a learned potential has taken the relaxation's first steps. No distortion of lower symmetry was looked for, except any that an order of spins or orbitals brings, so the crystal may be unstable against one.", "Its volume ends 7% smaller than in the measured structure from which it began. The calculation leaves out thermal and zero-point expansion.", "The strongest bonds, judged by their lengths, form separate C₁₃H₁₆O₃ groups, and the shortest contact between those is H–H at 2.09 Å. Between atoms other than H it is C–O at 3.10 Å.", "No moments survive from a start with parallel spins.", "The band gap is direct, at the zone-boundary point k = (0.5, 0, 0). The conduction bands are as low at the zone-boundary point k = (0.5, 0, −0.5), to within 0.01 eV. Here k is in the reciprocal axes of the conventional cell."]}, "run_times": {"relaxation_and_ground_state": ["The learned potential PET-MAD, first guess at the structure, which DFT may not use (64 atoms): 32 s on 4 vCPUs (Intel Xeon).", "r²SCAN+rVV10 single point, 2 runs (64 atoms, 16 k-points, spin-polarised): 15 to 23 s each on 16 vCPUs (Intel Xeon).", "r²SCAN+rVV10 relaxation, 4 runs (64 atoms): from 12 s (24 k-points, 2 steps) to 55 s (72 k-points, 2 steps) on 16 vCPUs (Intel Xeon), summing to 2.3 min.", "r²SCAN+rVV10 single point with band energies, 3 runs (64 atoms, 24 k-points): from 16 s (bands at 57 k-points) to 47 s (bands at 65 k-points) on 16 vCPUs, summing to 87 s.", "Together these used 72 vCPU-minutes."]}}